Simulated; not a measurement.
{"property": "capture of carriers at a defect's level", "host": "wurtzite AlN", "formula": "AlN", "space_group": "P6_3mc", "defect": "N on a site of Al", "symbol": "N_Al", "level": "(-1/-2)", "series": ["Capture at the levels of N_Al in wurtzite AlN", "Capture at the (-1/-2) level of N_Al in wurtzite AlN, alone and with a neighbouring defect", "Capture at the (-1/-2) level of defects on a site of Al in wurtzite AlN", "Capture at the (-1/-2) level of N on a cation's site, in several hosts"], "method": "Every value is calculated by DFT, and not measured, in our plane-wave PAW DFT code. Each is under its method's name: the screened hybrid HSE06; DD-r²SCAN, which is r²SCAN with a share of 1/ε∞ = 0.236 of unscreened exact exchange; the middle-range hybrid HISS; or plain r²SCAN, whose gap is too narrow. The cell has 160 sites, on r²SCAN's lattice, with one mean-value k-point and smooth cutoffs centred on 480 eV (HSE06 and HISS) and 510 eV (DD-r²SCAN and r²SCAN). Each charge's start came from a search of many sites, shapes and spins in r²SCAN and HSE06. HSE06 relaxed those starts. To find two states that a downhill path joins, one charge's structure is then given the other charge and relaxed. Each method relaxed both states at those spins, and followed each along the line through the minima, with closed shells kept unpolarised. Lower electronic states were searched for at both minima's structures, and not at the other points. The points take a looser SCF tolerance than the default, which moved a test's energy by under 0.2 meV. Where the carrier leaves its orbital on the defect, the difference of the two curves is extended as a straight line. Levels have Kumagai and Oba's correction (Phys. Rev. B 89, 195205), and count from that method's own band edges. The ions beyond the cell are added, as a second vibration that a point charge displaces, to the relaxation energies, Huang–Rhys factors, light, barriers and cross-sections. Cross-sections follow Alkauskas, Yan and Van de Walle (Phys. Rev. B 90, 075202), on each method's anharmonic curves. All take HSE06's electron–phonon coupling with the bands within 26 meV of the edge, uncorrected for the cell's charge, and a point charge's Sommerfeld factor at HSE06's harmonic mean mass. That analysis is by our own code. There is no spin–orbit coupling, dispersion term, vibrational entropy or narrowing of the gap by vibrations.", "lab_check": {"result": "This kind missed most of the marks that were set before it was compared with measurements. Only its levels passed. The figures are HSE06's, mostly for Si, Ge and GaN, and no gate oxide or silicon nitride was checked.", "levels": "Passed in HSE06 and DD-r²SCAN, and missed in the other two. 55 of 57 were found, and missed by 0.13 eV on average (10% of the gap), and by up to 0.67. DD-r²SCAN's missed by 0.13, HISS's by 0.18 and r²SCAN's by 0.28. Differences within a host missed by 0.14 eV, which is 90% of their mean size, though those over 0.2 eV had the right sign in 93% of pairs. The only three in oxides (Ga₂O₃ and ZnO) were all about 0.4 eV too shallow (34 to 71% of their depth). HSE06's gaps of GaN and AlN are 8% too narrow, and the other hybrids' 5 to 16% too wide. Oxides' gaps may be further off.", "relaxation_energies": "Missed. 20 were too large by 0.17 eV on average (53% of the measured mean), as an offset and not a factor, and the other hybrids' were larger still. In GaN about 0.07 eV of that comes from how the measured ones are defined. Changes within a host were good to 28%, and those over 0.1 eV had the right sign in 96% of pairs. Ten phonon energies were 37% too low, largely as they leave out the ions beyond the cell.", "light": "Missed. All 16 energies were too low, by 0.45 eV on average (17%; DD-r²SCAN's missed by 12% and HISS's by 11%) and by up to 1.3 in ZnO, though changes over 0.2 eV within a host all had the right sign. Ten widths in GaN were within 11% on average, but their order was unreliable.", "cross_sections": "Missed badly. 30 of 44 got a value. The 16 that release under three times their relaxation energy were off by a median factor of 10, and by up to 10⁵. The other 14 were off by a median factor of about 6,000, and by up to 10¹⁰ or more, nearly all too low, as were all 7 at attractive centres.", "barriers": "Missed. The cross-sections' own had a value for only 11, which missed by 0.02 eV on average, or as much as their size. Of the 16 classical barriers on the curves, 8 were under 0.1 eV, and the rest were 0.12 to 2.3 eV. So a high barrier or a small cross-section here doesn't show that the real capture is slow."}, "known_error": "A random sample, of 69 levels of 25 defects, was repeated in HSE06 in a cell about twice as large, at one k-point. In gaps over 2 eV the levels moved by 0.3% of the gap on average, the relaxation energies by 1.5% of their mean and the barriers by 5% of theirs. In narrower gaps those were 1.3%, 7% and 27%, the last mostly in a few cases. Cross-sections typically moved under twofold, but at worst by over 10⁵ (in Ge). By the later, fuller set of those repeats, about one in nine distances between the minima, and one in seven Huang–Rhys factors, moved by 10% or more. Searching 26 crossings in all coordinates changed their barriers by about 20% of their mean, and lowered 5 by over 0.1 eV. In a small cell, VASP's HSE06 repeated 172 sums of the two relaxation energies to 0.3% of their mean in the wider gaps, and to 0.5% in the narrower. In one more it ended in another electronic state, and was 55% higher. A barrier that rests on an extended curve is rough. Searching 47 defects again, with three times the random moves, found a state that was over 0.1 eV lower at 5 of their 154 stable charges (3%), all in oxides.", "definitions": "Q is the mass-weighted distance along the straight line from the higher charge's minimum (x = 0) to the lower's (x = 1). A charge's relaxation energy is its energy at the other's structure above its own minimum. Its phonon energy is from the cell's curvature along Q about that minimum, and its Huang–Rhys factor counts the phonons in its relaxation. A barrier on the curves is the least classical energy at which the two states meet, with the carrier at its band's edge. Tunnelling or a crossing off the line can make a real activation energy far lower, and a repulsive centre's field adds to it. Marcus's is (released − λ)²/4λ, for the mean relaxation energy λ, where the two are within twofold. A capture is inverted if it releases more than the final charge's relaxation energy. Light's energies are vertical ones, between the level and that band's edge. They're given where they lie in the gap and both charges keep the carrier on the defect, and don't show that it glows. A width is at half height, for a Gaussian. It takes one vibration along the line for all those in the cell, and so is narrower than they would give wherever soft and stiff ones both take part. A cross-section is for direct capture by many phonons alone, into one final structure, and is the coefficient over √(3kT/m), with the density-of-states mass. It leaves out capture through excited or hydrogen-like states, other vibrations, Auger capture and light, so a real one can be far larger. The carrier is taken to be in its band, though many oxides trap holes by themselves. A host's atom between the sites, with an empty site beside it, has sometimes just swung aside by about 1 Å, with its bonds whole. A small v is a vacancy.", "notes_with_values_in_HSE06_unless_they_name_another_method": ["Some of these results are doubtful; see the notes after them."], "band_gap_eV": {"HSE06": 5.59, "DD-r²SCAN": 6.65, "HISS": 6.62, "r²SCAN": 4.91}, "level_above_valence_band_eV": {"HSE06": 3.4, "DD-r²SCAN": 3.62, "HISS": 3.68, "r²SCAN": 2.72}, "distance_between_the_minima_u½Å": {"HSE06": 5.06, "DD-r²SCAN": 5.02, "HISS": 5.08, "r²SCAN": 5.02}, "longest_move_of_an_atom_Å": {"HSE06": 0.98, "DD-r²SCAN": 0.97, "HISS": 0.97, "r²SCAN": 0.98}, "part_of_each_relaxation_energy_from_ions_beyond_the_cell_eV": 0.2, "states": [{"charge": -1, "net_spin_μB": 1, "structure_in_HSE06": "One N lies 0.94 Å from a 4-fold site of Al, with 2 N at 1.45 Å. Of the host's other atoms, these have drawn together: Al–N from 3.08 to 2.22 Å.", "relaxation_energy_eV": {"HSE06": 1.51, "DD-r²SCAN": 1.3, "HISS": 1.5, "r²SCAN": 1.13}, "phonon_energy_meV": {"HSE06": 72, "DD-r²SCAN": 71, "HISS": 80, "r²SCAN": 59}, "Huang_Rhys_factor": {"HSE06": 20.0, "DD-r²SCAN": 17.0, "HISS": 18.0, "r²SCAN": 18.0}}, {"charge": -2, "net_spin_μB": 2, "structure_in_HSE06": "One N lies between the sites, with 1 N at 1.33 Å. A 4-fold site of Al is empty, 1.01 Å from the N. Of the host's other atoms, these have drawn together: Al–N from 3.08 to 2.08 Å.", "relaxation_is_a_rough_one_from_an_extended_curve_in": "HSE06, DD-r²SCAN, HISS and r²SCAN", "relaxation_energy_eV": {"HSE06": 3.98, "DD-r²SCAN": 4.12, "HISS": 4.67, "r²SCAN": 3.51}, "phonon_energy_meV": {"HSE06": 34, "DD-r²SCAN": 35, "HISS": 36, "r²SCAN": 33}, "Huang_Rhys_factor": {"HSE06": 110.0, "DD-r²SCAN": 110.0, "HISS": 130.0, "r²SCAN": 100.0}}], "electron_capture": {"reaction": "N_Al(-1) + e⁻ → N_Al(-2)", "centre": "repulsive", "energy_released_eV": {"HSE06": 2.2, "DD-r²SCAN": 3.03, "HISS": 2.93, "r²SCAN": 2.18}, "barrier_rests_on_an_extended_curve_in": "HISS", "absorbed_light_that_frees_the_carrier_eV": {"HSE06": 3.71, "DD-r²SCAN": 4.33, "HISS": 4.43, "r²SCAN": 3.32}, "direct_multiphonon_cross_section_at_300_K_cm²": {"HSE06": 4.2e-21, "DD-r²SCAN": 1.1e-18, "HISS": 1.6e-20, "r²SCAN": 2e-19}, "its_range_among_the_hybrids_in_decades": 2.4, "in_HSE06": {"coupling_eV_per_u½Å": 0.039, "coupling_taken_at": "N_Al(-2)", "Sommerfeld_factor_at_300_K": 0.0077, "coefficient_at_300_K_cm³_per_s": 9e-14, "cross_section_cm²": {"150 K": 3.6e-24, "450 K": 1.6e-19}, "its_activation_energy_near_300_K_eV": 0.26}}, "hole_capture": {"reaction": "N_Al(-2) + h⁺ → N_Al(-1)", "centre": "attractive", "energy_released_eV": {"HSE06": 3.4, "DD-r²SCAN": 3.62, "HISS": 3.68, "r²SCAN": 2.72}, "barrier_rests_on_an_extended_curve_in": "HISS", "barrier_on_the_curves_eV": {"HSE06": "not found, as the level stops moving", "DD-r²SCAN": "not found, as too few points count", "r²SCAN": "not found, as the level stops moving"}, "emitted_light_eV": {"HSE06": 1.89, "DD-r²SCAN": 2.32, "HISS": 2.19, "r²SCAN": 1.59}, "its_width_at_0_K_eV": {"HSE06": 0.41, "DD-r²SCAN": 0.44, "HISS": 0.44}, "doubts_on_the_cross_section": "The coupling along the line is very weak, as it is where symmetry forbids it, so other vibrations, or a band just past the edge, may carry the capture. An attractive centre often captures much faster through its hydrogen-like states.", "direct_multiphonon_cross_section_at_300_K_cm²": {"HISS": "under 1e-24"}, "in_HSE06": {"coupling_eV_per_u½Å": 0.0005, "coupling_taken_at": "N_Al(-2)", "Sommerfeld_factor_at_300_K": 32.0}}, "agreement_between_methods": {"the_level_lies": {"in the gap's upper half": "HSE06, DD-r²SCAN, HISS and r²SCAN"}, "the_electron's_capture_is": {"not inverted": "HSE06, DD-r²SCAN, HISS and r²SCAN"}, "the_hole's_capture_is": {"inverted": "HSE06, DD-r²SCAN, HISS and r²SCAN"}, "range_of_λ_among_the_hybrids_as_percent_of_its_mean": 13}, "atoms_in_HSE06": {"orbital_that_takes_the_carrier": "By Löwdin's projections at x = 0.44 and one k-point, which can make like atoms differ, it has 37% on N1 (mostly p), 35% on N3 (mostly p) and 6% on N2 (mostly p), and 2% on the half of the atoms that is furthest from the defect.", "bonds_and_near_distances_that_change_most_Å_from_-1_to_-2": ["N3–N1 1.448 → 2.761", "Al2–N1 2.339 → 3.247", "Al4–N3 2.060 → 1.791", "N3–Al2 1.947 → 1.786", "Al6–N4 2.221 → 2.079", "Al5–N2 2.065 → 1.932"], "columns": "atom | place at x = 0, in Å from the defect's middle | move to x = 1, in Å | moments at x = 0 and 1, in μB | Bader charges likewise", "nearest_atoms": ["N1 | 0.00 0.00 0.00 | -0.04 -0.96 0.18 | 0.56 1.20 | -0.25 -0.33", "N2 | -0.64 -1.11 -0.68 | -0.27 -0.35 -0.01 | 0.11 0.33 | -1.58 -1.49", "N3 | 0.64 1.11 -0.67 | 0.17 0.42 0.03 | 0.11 0.05 | -1.58 -2.38", "Al1 | -2.30 -0.39 0.04 | -0.08 -0.03 -0.01 | 0.03 0.05 | 2.48 2.48", "Al2 | -0.82 2.19 0.04 | 0.11 0.02 -0.03 | 0.03 0.01 | 2.48 2.48", "N4 | 0.83 -0.48 2.52 | 0.03 0.04 0.07 | 0.02 0.01 | -2.42 -2.44", "Al3 | 0.79 1.26 -2.58 | 0.03 0.07 0.15 | 0.01 0.01 | 2.48 2.48", "N5 | 2.53 -1.46 -0.65 | 0.01 -0.01 0.00 | 0.00 0.05 | -2.40 -2.38", "Al4 | 2.31 2.09 0.02 | 0.03 0.11 -0.02 | 0.02 0.00 | 2.47 2.48", "Al5 | -0.65 -3.06 0.01 | -0.10 -0.20 0.01 | 0.02 0.05 | 2.47 2.48", "Al6 | 0.82 -0.47 4.74 | 0.00 0.01 -0.08 | 0.00 0.00 | 2.49 2.50"]}, "curves_in_HSE06": {"columns": "x | Q in u½Å | the cell's energy in eV above its own minimum, of N_Al(-1) | of N_Al(-2). Brackets mark a point that the curve leaves out, as one charge's electrons are changing their state there or before it, and a dash one that wasn't obtained.", "points": ["-0.30 | -1.51 | 2.660 | (5.725)", "-0.24 | -1.21 | 1.446 | (4.575)", "-0.17 | -0.87 | 0.615 | (3.791)", "-0.14 | -0.71 | 0.378 | (3.568)", "0.00 | 0.00 | 0.000 | (3.168)", "0.11 | 0.56 | 0.107 | (2.955)", "0.22 | 1.13 | 0.295 | 2.403", "0.33 | 1.69 | 0.456 | 1.750", "0.44 | 2.25 | 0.571 | 1.179", "0.56 | 2.81 | 0.657 | 0.728", "0.67 | 3.38 | 0.755 | 0.396", "0.78 | 3.94 | 0.895 | 0.171", "0.89 | 4.50 | 1.082 | 0.042", "1.00 | 5.06 | 1.310 | 0.000", "1.20 | 6.09 | (1.584) | 0.146", "1.40 | 7.11 | – | 0.636", "1.58 | 8.01 | – | 1.437", "1.76 | 8.89 | – | 2.630"]}, "host_crystal": {"primitive_cell_Å": ["3.1071 0.0000 0.0000", "-1.5536 2.6908 0.0000", "0.0000 0.0000 4.9789"], "supercell_matrix": [[-4, 0, 0], [1, -2, 2], [2, 5, 0]], "nearest_image_Å": 12.4, "means_over_directions_in_r²SCAN": {"optical_permittivity": 4.24, "static_permittivity": 8.23, "mean_longitudinal_optical_phonon_meV": 113}, "masses_of_one_band_and_valley_in_HSE06": {"electron": {"density_of_states": 0.3, "harmonic_mean": 0.3}, "hole": {"density_of_states": 1.6, "harmonic_mean": 0.64}}}, "notes_on_the_results": {"notes_with_values_in_HSE06_unless_they_name_another_method": ["In HSE06 and r²SCAN the level stops moving along the line before it reaches the valence band. An excited state, which an extended curve may follow, or other motions could still take it there, so this doesn't show that holes are captured slowly.", "In HSE06, HISS and r²SCAN the carrier changes its orbital on the defect between the minima. The curves keep to one orbital, so barriers beyond that change are less sure.", "In HSE06, DD-r²SCAN, HISS and r²SCAN an atom moves by over 0.6 Å, so one straight vibration describes the change only roughly."]}, "run_times": ["HSE06 relaxation and search for lower electronic states in our DFT code, 3 runs (160 atoms): 16 to 25 s each on one H200.", "HSE06 in our DFT code: both charges' relaxations, the points of both curves, and the searches for lower electronic states (160 atoms): 149 s on one H200.", "HSE06 relaxation of the perfect supercell, and band edges in the primitive cell, in our DFT code (160 atoms): 16 s on one H200.", "HSE06 electron–phonon couplings with the band edges in our DFT code (160 atoms): 85 s on one H200.", "DD-r²SCAN in our DFT code: both charges' relaxations, the points of both curves, and the searches for lower electronic states (160 atoms): 186 s on one H200.", "DD-r²SCAN relaxation of the perfect supercell, and band edges in the primitive cell, in our DFT code (160 atoms): 17 s on one H200.", "HISS in our DFT code: both charges' relaxations, the points of both curves, and the searches for lower electronic states (160 atoms): 188 s on one H200.", "HISS relaxation of the perfect supercell, and band edges in the primitive cell, in our DFT code (160 atoms): 34 s on one H200.", "r²SCAN in our DFT code: both charges' relaxations, the points of both curves, and the searches for lower electronic states (160 atoms): 722 s on 32 vCPUs (AMD EPYC).", "r²SCAN relaxation of the perfect supercell, and band edges in the primitive cell, in our DFT code (160 atoms): 12 s on one H200."]}